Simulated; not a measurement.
{"formula": "Pd2ZrGa", "space_group": "Fm-3m", "property": "surface energy and work function", "of": {"face": "(1 1 1)", "terminations": ["Pd, with Zr at 0.93 Å beneath it as cut", "Ga, with Pd at 0.93 Å beneath it as cut"]}, "method": {"name": "r²SCAN on a slab", "program": "dft", "known_error": "In our r²SCAN tests, work functions were 0.2 eV too low on average and up to 0.7 (37 faces of 16 crystals), and five elements' mean surface energies within 21% of measurement; compounds' are untested."}, "notes": ["The surface stress is rough: in our test on one face of a metal, it went from 0.8 to 1.9 N/m with the mesh and the thickness.", "The cut breaks 22.5 Pd–Ga (2.78 Å), 16.9 Pd–Pd (3.21 Å), 16.9 Zr–Ga (3.21 Å) and 11.2 Pd–Zr (2.78 Å) bonds per nm², for the two new faces together.", "The slab's two sides differ, so its energy and stress are their means, and any pair of numbers is in the order of the terminations.", "The slab is bare and stoichiometric. A learned potential (PET-OMat) chose its cut and starting positions, from which r²SCAN relaxed it, with its middle held. A reconstruction may have been missed, and no other thickness was tried."], "values": {"mean_surface_energy_J_per_m2": 1.67, "work_function_eV": [4.23, 4.51], "mean_tensile_surface_stress_averaged_over_directions_N_per_m": -0.7, "outer_atoms_move_out_from_slab_middle_A": [{"Pd": -0.34}, {"Ga": -0.31}]}, "structure": {"cell": {"a": 6.411}, "sites": [["Pd", "8c", 0.25, 0.25, 0.25], ["Zr", "4a", 0, 0, 0], ["Ga", "4b", 0.5, 0.5, 0.5]], "relaxed_in": "r²SCAN", "starting_structure": "a calculated one from the Materials Cloud three-dimensional crystals database, as copied in the data set Massive Atomic Diversity", "slab": {"atoms": 16, "thickness_A": 14.8, "surface_cell": {"a": 4.53, "b": 4.53, "gamma": 120.0}}}, "ground_state": {"method": "r²SCAN", "program": "dft", "energy_above_hull_meV_per_atom": 52, "magnetic_order": "none"}, "notes_on_the_results": {"notes": ["Another cut of this face gives 1.55 J/m².", "The remaining notes are on the crystal's structure and ground state.", "Another structure of this formula, one from Alexandria in space group P6_3/mmc, lies 37 meV per atom below the crystal."]}, "run_times": {"this_property": ["The learned potential PET-OMat, first guess at the structure, which DFT may not use (4 atoms): 6 s on 4 vCPUs (Intel Xeon).", "The learned potential PET-OMat, screening and relaxations of candidate slabs, 3 runs (at most 112 atoms): from 30 s (1 face) to 86 s (8 faces) on 16 vCPUs, summing to 2.6 min.", "r²SCAN relaxation in a fixed cell, 6 runs (cell with vacuum): from 15 s (20 atoms, 64 k-points, 4 steps) to 2.1 min (40 atoms, 32 k-points, 6 steps) on 16 vCPUs (AMD EPYC), summing to 5.8 min.", "r²SCAN single point, 5 runs (cell with vacuum): from 21 s (20 atoms, 144 k-points) to 1.9 min (40 atoms, 72 k-points) on 16 vCPUs (AMD EPYC), summing to 5.2 min.", "r²SCAN single point, 6 runs: from 32 s (4 atoms, 3,024 k-points) to 1.9 min (8 atoms, 1,512 k-points) on 4 vCPUs (AMD EPYC), summing to 6.4 min.", "Together these used 4.0 vCPU-hours.", "These runs were for 6 cuts of its faces together."]}}